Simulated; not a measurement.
{"formula": "K3Np2TiS6", "space_group": "C2/m", "property": "band gap", "method": {"name": "HSE06, without phonons or spin–orbit coupling", "program": "dft", "known_error": "We have no test on such magnets, and in our tests on four magnetic dioxides of actinides HSE06 missed the measured gap by 0.3 eV on average."}, "notes": ["The least direct gap is taken within one spin.", "HSE06 can hold up moments and open a false gap in a compound that is really a metal, as many with one d electron or a mixed valence are.", "HSE06 with spin–orbit coupling isn't set up here for magnets.", "Spin–orbit coupling, which is left out, splits a partly filled f shell, and may change this gap markedly.", "Coordinates of k are in the reciprocal axes of the conventional cell.", "The remaining notes are on the crystal's structure and ground state.", "A partly filled 5f shell has several states in r²SCAN, and a calculation can end in one that is up to 0.1 eV per atom above the lowest, with another gap and another ranking of the magnetic orders.", "The ground state's moments on neptunium are the spins alone, without the orbital moments that spin–orbit coupling brings. The real moments on neptunium, and their order, may be quite different, or they may vanish.", "r²SCAN puts the filled 5f levels of neptunium too high and the empty ones too low, so the real gap may be much wider than r²SCAN's.", "r²SCAN can choose the wrong magnetic order, or give one to a crystal that really has none."], "caution": "The crystal's structure or ground state is in some doubt; see the notes after the results.", "structure": {"cell": {"a": 6.946, "b": 12.045, "c": 7.689, "beta": 107.85}, "sites": [["K", "2a", 0, 0, 0], ["K", "4g", 0, 0.3307, 0], ["Np", "4h", 0, 0.1651, 0.5], ["Ti", "2d", 0, 0.5, 0.5], ["S", "4i", 0.2552, 0, 0.7018], ["S", "8j", 0.2201, 0.3457, 0.699]], "relaxed_in": "r²SCAN", "starting_structure": "a calculated one from the Alexandria database"}, "values": {"band_gap_eV": 1.13, "gap_type": "indirect", "valence_top_at": "Γ", "conduction_bottom_at": "zone-boundary point k = (0, 1, 0)", "least_direct_gap_eV": 1.38, "least_direct_gap_at": "zone-boundary point k = (0, 1, 0)", "band_gap_with_spin_orbit_eV": null}, "ground_state": {"method": "r²SCAN", "program": "dft", "energy_above_hull_meV_per_atom": 39, "band_gap_eV": 0.19, "band_gap_with_spin_orbit_eV": 0.0, "magnetic_order": "ferromagnetic", "kind_of_order_is_decided_in_this_method": false}, "notes_on_the_results": {"notes": ["Both edges belong to the majority spin.", "The remaining notes are on the crystal's structure and ground state.", "The magnetic order is undecided, since an order that lay near or below parallel spins in rougher runs has no final run on this structure.", "A distortion to a lower symmetry strains the crystal by up to 0.5% and shifts atoms by up to 0.04 Å, which is averaged out in the structure that is given."]}, "run_times": {"this_property": ["HSE06 single point with band energies, 2 runs (12 atoms, 3×3×3 k-mesh, bands at 12 k-points, spin-polarised): 12 to 15 min each on 16 vCPUs (Intel Xeon).", "PBEsol+U single point, 2 runs (12 atoms, 12 k-points, spin-polarised): 12 s to 3.7 min each on 4 vCPUs (Intel Xeon).", "PBEsol+U search for the lowest filling of the orbitals (12 atoms, 12 k-points, spin-polarised, light settings): 6.4 min on 4 vCPUs (Intel Xeon).", "Together these used 7.8 vCPU-hours."]}}